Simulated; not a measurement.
{"formula": "BN", "space_group": "P6_3/mmc", "property": "dielectric response", "method": {"name": "r²SCAN perturbation theory for the field, and r²SCAN+rVV10 finite displacements for the vibrations, at 0 K", "program": "dft", "known_error": "In our tests against measurements, in r²SCAN, electronic permittivities of main-group and closed-shell compounds were typically 4% too high (65 crystals), and static ones under 20 were 4% off (85, mostly measured at room temperature)."}, "notes": ["The indices and the reflectance, at normal incidence, hold well below the gap and above the vibrations, and the polarisability is by Clausius and Mossotti's relation. A single permittivity is a mean over directions, and the single index and the reflectance follow from the mean electronic permittivity. The principal indices are listed lowest first, and the birefringence is their spread.", "Tensors have x along a and y in the plane of a and b, and a Born tensor is that of the atom at its site's listed position, with a row for each direction of the field.", "The listed frequencies are harmonic, at Γ and transverse, with each degenerate set given once. Stability away from Γ wasn't calculated.", "The remaining notes are on the crystal's structure and ground state.", "The gap in r²SCAN+rVV10 is typically 20 to 30% too narrow, by our tests."], "structure": {"cell": {"a": 2.501, "c": 6.525}, "sites": [["B", "2c", "1/3", "2/3", 0.25], ["N", "2d", "1/3", "2/3", 0.75]], "relaxed_in": "r²SCAN+rVV10", "starting_structure": "a measured one from the Crystallography Open Database"}, "values": {"static_permittivity": 5.25, "electronic_permittivity": 3.88, "ionic_permittivity": 1.37, "refractive_index": 1.97, "principal_refractive_indices": [1.646, 2.112, 2.112], "birefringence": 0.466, "reflectance_below_the_gap": 0.107, "electronic_polarisability_Å3_per_formula_unit": 2.06, "static_permittivity_tensor": [[6.26, 0, 0], [0, 6.26, 0], [0, 0, 3.24]], "electronic_permittivity_tensor": [[4.46, 0, 0], [0, 4.46, 0], [0, 0, 2.71]], "born_charges_e": [{"site": "B", "mean": 2.08, "tensor": [[2.72, 0, 0], [0, 2.72, 0], [0, 0, 0.82]]}, {"site": "N", "mean": -2.08, "tensor": [[-2.72, 0, 0], [0, -2.72, 0], [0, 0, -0.82]]}], "infrared_active_frequencies_cm-1": [758, 1370], "permittivity_that_each_adds": [0.18, 1.2], "other_optical_frequencies_cm-1": [53, 132, 820, 1371], "highest_polar_longitudinal_frequency_cm-1": 1623}, "measured": ["The measured highest Raman-active phonon that isn't an LO mode is about 1366 cm⁻¹, by Raman spectroscopy, on a single crystal (Giles et al., arXiv:1705.05971, 2017).", "The measured static permittivity is 3.4, along c, at room temperature, by radio-frequency capacitance, on thin flakes (Pierret et al., arXiv:2201.05826, 2022).", "The measured electronic permittivity is 2.86, along c, by optical measurements (quoted by Pierret et al., arXiv:2201.05826, 2022).", "The measured electronic permittivity is 4.95, in the basal plane, by optical measurements (quoted by Pierret et al., arXiv:2201.05826, 2022).", "A measured frequency includes anharmonicity, which a harmonic one leaves out, and a mode that the measurement doesn't see can lie higher.", "A static permittivity can change greatly with temperature where a phonon is soft.", "Measured: electronic permittivity 2.95 (hexagonal layered, along c, FTIR reflectance with transfer-matrix fit).", "Measured: electronic permittivity 4.95 (hexagonal, in the basal plane, 298 K, pyrolytic, infrared reflectance).", "Measured: electronic permittivity 4.95 (hexagonal, along a).", "Measured: highest zone-centre phonon 1370 cm⁻¹ (hexagonal, Lorentz oscillator parameters from literature infrared data).", "Measured: highest zone-centre phonon 1365 cm⁻¹ (hexagonal layered (h-BN), powder, Raman spectroscopy).", "Measured: refractive index 1.952 (3-coordinated, at 589 nm, mean over crystal directions).", "Measured: refractive index 1.8 (hexagonal (graphite-like), 300 K, infrared).", "Measured: size of the birefringence 0.9 (hexagonal layered (hBN), single crystal, at 250 nm, optically negative, imaging spectroscopic ellipsometry).", "Measured: static permittivity 4.15 (hexagonal, ceramic, 298 K, hot-pressed, 100 Hz to 100 MHz).", "Measured: static permittivity 4 (hexagonal, ceramic, at 1 MHz, hot-pressed).", "Measured on BN (zincblende, F-43m): zone-centre LO phonon 161.7 meV.", "Measured on BN (cubic, F-43m): zone-centre LO phonon 1305 cm⁻¹ (polycrystal, Raman scattering).", "Measured on BN (zincblende, F-43m): zone-centre LO phonon 162 meV (approximate value, Raman spectroscopy)."], "ground_state": {"method": "r²SCAN+rVV10", "program": "dft", "energy_above_hull_meV_per_atom": 0, "magnetic_order": "none"}, "notes_on_the_results": {"notes": ["Of the 1.37 that the ions add to the mean permittivity, 1.20 comes from the vibration at 1370 cm⁻¹ (kinetic energy 56% B and 44% N) and 0.18 from that at 758 cm⁻¹ (56% B and 44% N). The polar vibrations' mean frequency, weighted by what each adds and taken over inverse squares, is 1206 cm⁻¹.", "The lowest optical vibration's kinetic energy is 56% N and 44% B, and the highest one's 56% B and 44% N.", "The structure's symmetry forbids piezoelectricity."]}, "run_times": {"this_property": ["r²SCAN+rVV10 finite-difference Γ-point phonons with their ground state (4 atoms, 324 k-points): 27 s on 4 vCPUs (AMD EPYC).", "r²SCAN DFPT permittivity and Born charges with their ground state (4 atoms, 324 k-points, 400-point k-mesh for the field's response in a reduced basis): 14 s on 4 vCPUs (AMD EPYC).", "Together these used 2.7 vCPU-minutes."]}}